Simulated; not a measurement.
{"formula": "SnO(SO4)", "space_group": "C2/c", "property": "relaxed structure and formation energy", "method": {"name": "r²SCAN", "program": "dft", "known_error": "On oxides and halides in our tests, it missed measured formation enthalpies by 0.07 eV per atom and volumes by 1% on average. Its competing phases and elements may have used any of our builds. Put on one zero, their energies agreed within 0.13 meV per atom in nine of ten, but about one magnetic run in fifty ended in another state."}, "notes": ["A learned potential took the relaxation's first steps, and DFT finished it. No distortion of lower symmetry was looked for, except any that an order of spins or orbitals brings, so the crystal may be unstable against one.", "The values with spin–orbit coupling rest on a further run, with no atom moved. All the others leave it out.", "The hull is built from a list of measured and predicted phases of these elements, in the same method. Most of those were relaxed by a learned potential and then loosely by DFT, which in a few left the potential's cell as it was.", "A label such as O1 counts that element's sites, in the structure's order.", "The formation energy is relative to grey Sn, orthorhombic S₈ and O₂ molecules.", "Our list of phases has no other structure of this formula, so none was compared.", "The gap in r²SCAN is typically 20 to 30% too narrow, by our tests."], "structure": {"cell": {"a": 6.978, "b": 8.288, "c": 7.085, "beta": 115.76}, "sites": [["Sn", "4a", 0, 0, 0], ["S", "4e", 0, 0.3361, 0.25], ["O", "4e", 0, 0.9103, 0.25], ["O", "8f", 0.0891, 0.2345, 0.1355], ["O", "8f", 0.1696, 0.4394, 0.4004]], "relaxed_in": "r²SCAN", "before_relaxation": {"source": "a calculated one from the Alexandria database", "space_group": "C2/c", "cell": {"a": 7.113, "b": 8.393, "c": 7.16, "beta": 115.99}, "sites": [["Sn", "4a", 0, 0, 0], ["S", "4e", 0, 0.3365, 0.25], ["O", "4e", 0, 0.9078, 0.25], ["O", "8f", 0.0867, 0.2356, 0.1345], ["O", "8f", 0.169, 0.4394, 0.3986]]}}, "values": {"formation_energy_eV_per_atom": -1.515, "energy_above_hull_meV_per_atom": 24, "cohesive_energy_eV_per_atom": 4.43, "band_gap_eV": 3.74, "gap_is_direct": false, "least_direct_gap_eV": 3.76, "density_g_per_cm3": 4.15, "volume_Å3_per_atom": 13.18, "magnetic_order": "none", "formation_energy_with_spin_orbit_eV_per_atom": -1.512, "band_gap_with_spin_orbit_eV": 3.75, "least_direct_gap_with_spin_orbit_eV": 3.77, "dimensions_of_bonding": 3, "is_polar": false, "nearest_neighbours_Å": {"S–O": 1.47, "Sn–O": 1.92}, "neighbours": {"Sn": "6 O (2 at 1.92, 2 at 2.14 and 2 at 2.16 Å)", "S": "4 O (2 at 1.47 and 2 at 1.48 Å)", "O1": "2 Sn at 1.92 Å (134° apart)", "O2": "1 S at 1.48 Å and 1 Sn at 2.14 Å (S–O–Sn 131°)", "O3": "1 S at 1.47 Å and 1 Sn at 2.16 Å (S–O–Sn 141°)"}, "shortest_distances_of_other_pairs_Å": {"Sn–Sn": 3.54}, "lowest_mixture_of_other_formulas": [{"formula": "Sn(SO4)2", "space_group": "Pbca", "share_of_atoms": 0.786, "formation_energy_eV_per_atom": -1.45, "structure_is_from": "the Materials Project"}, {"formula": "SnO2", "space_group": "P4_2/mnm", "share_of_atoms": 0.214, "formation_energy_eV_per_atom": -1.869, "structure_is_from": "the Materials Project"}], "energy_above_that_mixture_meV_per_atom": 24}, "notes_on_the_results": {"notes": ["Through its 6 O, Sn shares corners with 2 Sn (Sn–O–Sn 134°) and 4 S. Through its 4 O, S shares corners with 4 Sn.", "The relaxed crystal is itself among the listed phases, one from Alexandria.", "No moments survive from a start with parallel spins.", "The band gap is indirect, from the zone-boundary point k = (0.5, 0.5, 0) to Γ. The least direct gap lies at Γ. Here k is in the reciprocal axes of the conventional cell."]}, "run_times": {"relaxation_and_ground_state": ["The learned potential PET-MAD, first guess at the structure, which DFT may not use (14 atoms): 12 s on 4 vCPUs (Intel Xeon).", "r²SCAN single point (14 atoms, 63 k-points, spin-polarised): 10 s on 4 vCPUs (AMD EPYC 9R45).", "r²SCAN single point (14 atoms, 245 k-points): 14 s on 16 vCPUs (Intel Xeon).", "r²SCAN relaxation (14 atoms, 63 k-points, 7 steps): 13 s on 4 vCPUs (AMD EPYC 9R45).", "r²SCAN single point with band energies (14 atoms, 63 k-points, bands at 108 k-points): 10 s on 16 vCPUs (AMD EPYC).", "r²SCAN single point with band energies (14 atoms, 63 k-points, bands at 30 k-points): 11 s on 4 vCPUs (AMD EPYC).", "r²SCAN single point (14 atoms, 36 k-points): 6 s on 4 vCPUs (AMD EPYC).", "r²SCAN+SOC single point with band energies (14 atoms, 36 k-points, bands at 11 k-points): 8 s on 16 vCPUs (AMD EPYC).", "Together these used 12 vCPU-minutes."]}}